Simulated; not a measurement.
{"formula": "Hf2MnIr", "space_group": "P4/mmm", "property": "orbital make-up of the electronic states", "method": {"name": "r²SCAN, with Löwdin's projections of the states", "program": "our DFT code", "known_error": "In our tests on 61 crystals, our DFT code and VASP agreed within 0.05 eV on a centre and 1 point on a share nine times in ten, but another choice of orbitals often changes a share by 10 to 60% of itself, and typically moves a centre by 0.1 eV, or by 0.3 for an early metal's d and 0.7 for a metal's p."}, "notes": ["Our DFT code projects the states on free atoms' orbitals, made orthogonal by Löwdin's method, and our own script averages over energy, so counts and shares are approximate.", "A shell's centre is the mean energy of the middle 80% of its filled states, over all its element's atoms, and its marks are the means around their 10% and 90% points. Its count includes its share of the bonds, so a formally empty shell has one too.", "Energies are from the Fermi level, and states are counted down to −12 eV, or −17 for Hf 5d. A shell may have gaps between its marks, so its centre is a mean and needn't be a level. Weight in a distant band can pull a mark far out, and the centre too.", "Densities of states are of both spins, and are converged to about 5%, except beside narrow peaks and in dips. Those at the Fermi level are averaged over about 0.1 eV, so beside a steep edge they take in its tail.", "The rest of the states lies in shells that aren't named, such as most elements' outer s, or in no orbital, as between the atoms. Most metals' empty p shells aren't projected on, so their neighbours' counts and shares take in part of that weight.", "These states are calculated without spin–orbit coupling, which would split Hf 5d and Ir 5d."], "caution": "The crystal's structure or ground state is in some doubt; see the notes after the results.", "structure": {"cell": {"a": 4.506, "c": 3.251}, "sites": [["Hf", "2e", 0, 0.5, 0.5], ["Mn", "1a", 0, 0, 0], ["Ir", "1c", 0.5, 0.5, 0]], "relaxed_in": "r²SCAN", "starting_structure": "a calculated one from the Open Quantum Materials Database"}, "values": {"filled_shells": {"Hf 5d": {"electrons_per_atom": 3.0, "centre_eV": -2.74, "lower_mark_eV": -5.1, "upper_mark_eV": -0.8}, "Mn 3d": {"electrons_per_atom": 6.0, "centre_eV": -1.11, "lower_mark_eV": -2.6, "upper_mark_eV": -0.5}, "Ir 5d": {"electrons_per_atom": 7.9, "centre_eV": -3.71, "lower_mark_eV": -5.0, "upper_mark_eV": -2.0}}, "states_at_the_fermi_level_per_eV_per_atom": 0.28, "mean_states_per_eV_per_atom_in_ranges_from_the_fermi_level": {"−1.5 to 0 eV": 1.19, "−0.3 to 0 eV": 0.39, "0 to 0.3 eV": 0.26, "0 to 1.5 eV": 0.63}, "shares_at_the_fermi_level_percent": {"Hf 5d": 27, "Ir 5d": 26, "Mn 3d": 21, "the rest": 26}, "states_at_the_fermi_level_per_eV_per_atom_of_its_element": {"Hf 5d": 0.15, "Mn 3d": 0.24, "Ir 5d": 0.29}}, "ground_state": {"method": "r²SCAN", "program": "our DFT code", "energy_above_hull_meV_per_atom": 66, "magnetic_order": "none"}, "notes_on_the_results": {"notes": ["Within 1.5 eV of the Fermi level the density of states, per eV and atom and averaged over about 0.1 eV, is highest (2.23) at −0.75 eV. It stays above half of that from −1.28 to −0.58 eV. Within 1.5 eV of the Fermi level it is lowest (0.25) at +0.30 eV.", "The remaining notes are on the crystal's structure and ground state.", "Another structure of this formula, one from the Materials Project in space group Fm-3m, lies 27 meV per atom below the crystal."]}, "run_times": {"this_property": ["Our DFT code, r²SCAN single point with density of states (4 atoms, 704 k-points, 4,500-point k-mesh for the density of states): 39 s on 4 vCPUs (Intel Xeon)."]}}